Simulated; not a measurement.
{"formula": "Zr2MnZn", "space_group": "P4/mmm", "property": "magnetic ordering temperature, exchange couplings and magnons", "method": {"name": "r²SCAN linear response, with a classical Monte Carlo", "program": "The DFT code and UppASD 6.0.2"}, "notes": ["The spins are turned slightly, with all the electrons free to relax, and the energy is mapped on E = −Σ J e·e over pairs of unit vectors, so a positive J favours parallel spins.", "The Curie–Weiss temperature is much rougher than an ordering temperature, and can have the wrong sign where couplings compete.", "A coupling's neighbours are the number of such pairs that an atom of its first site has, on average.", "The remaining notes are on the crystal's structure and ground state.", "r²SCAN can give a metal moments that are too large, or that the real one lacks, and can choose the wrong order."], "structure": {"cell": {"a": 4.797, "c": 3.248}, "sites": [["Zr", "2e", 0, 0.5, 0.5], ["Mn", "1a", 0, 0, 0], ["Zn", "1c", 0.5, 0.5, 0]], "relaxed_in": "r²SCAN", "starting_structure": "a calculated one from the Alexandria database"}, "values": {"curie_temperature_K": 846, "mean_field_temperature_K": 1030, "curie_weiss_temperature_K": 1030, "model_keeps_the_order": true, "magnon_bandwidth_meV": 387, "spin_wave_stiffness_meV_Å2": 1520, "exchange_stiffness_pJ_per_m": 15, "mean_spins_with_what_they_induce_μB": {"Mn": 1.84}, "chief_couplings": [{"pair": "Mn–Mn", "distance_Å": 3.25, "neighbours": 2, "J_meV": 50.3}, {"pair": "Mn–Mn", "distance_Å": 4.8, "neighbours": 4, "J_meV": 10.2}, {"pair": "Mn–Mn", "distance_Å": 5.79, "neighbours": 8, "J_meV": 2.0}, {"pair": "Mn–Mn", "distance_Å": 6.5, "neighbours": 2, "J_meV": 17.8}, {"pair": "Mn–Mn", "distance_Å": 6.78, "neighbours": 4, "J_meV": 6.8}, {"pair": "Mn–Mn", "distance_Å": 7.52, "neighbours": 8, "J_meV": 3.5}, {"pair": "Mn–Mn", "distance_Å": 9.74, "neighbours": 2, "J_meV": -2.7}]}, "ground_state": {"method": "r²SCAN", "program": "dft", "energy_above_hull_meV_per_atom": 94, "magnetic_order": "ferromagnetic"}, "notes_on_the_results": {"notes": ["In this calculation it is a metal. The moments on Zr (0.66 μB) and Zn (0.11 μB) count as induced, and not as spins. Induced moments are by Hirshfeld's partitioning.", "All of one atom's couplings add up to: Mn +267 meV. The model fades them out between 12 and 24 Å, and each sum is of the faded ones, though the chief couplings are given whole.", "In the model this order is stable against every small turn, so no spiral, canting or other order lies lower.", "The magnons are from linear spin-wave theory without anisotropy. Their stiffness is the geometric mean of three principal values that run from 1300 to 2200 meV Å². The higher magnons would be broadened by the electrons' spin flips.", "The response is on a k-mesh of 1,458 points, with a smearing of 0.1 eV.", "A metal's distant couplings converge slowly. In our test on 142 metals of up to 16 atoms, by the force theorem, a k-mesh 1.5 times as fine, with the couplings faded out by 36 Å, changed the mean-field temperature by a median 1%. It changed those stiffnesses and magnon speeds that we would give as values by a median 3%, and one in ten by over 14%, and it reversed the order's stability against small turns in 9 of the metals."]}, "run_times": {"this_property": ["r²SCAN single point (4 atoms, 180 k-points, spin-polarised, light settings): 6 s on 4 vCPUs (Intel Xeon).", "r²SCAN single point with exchange couplings (4 atoms, 1,458 k-points, spin-polarised): 6.3 min on 4 vCPUs (Intel Xeon).", "UppASD, classical Heisenberg Monte Carlo temperature scan with the model's ground state and spin waves (1 spin and 383 couplings per cell, supercells of some thousands of spins): 5.3 min on 2 vCPUs (AMD EPYC).", "Together these used 36 vCPU-minutes."]}}